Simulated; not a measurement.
{"molecule": "PCl2(NiPr2)", "what": "The cross section and rate for the ionisation of dichloro(diisopropylamino)phosphine by electrons, with its polarisability, in the gas", "formula": "C6H14Cl2NP", "ligands": {"NiPr2": "diisopropylamido"}, "about": "Each species is calculated as one molecule in vacuum, in its lowest form found. Molecules are chosen to fill series, and some have never been made.", "series": ["The ions of MCl2(NiPr2), in the gas", "The ions of P(NiPr2)X2, in the gas", "The ions of PCl2X, in the gas"], "method": {"structure": "The lowest form found of the neutral, a singlet, from starts that the learned potential OrbMol-v2 proposed. It was relaxed in ωB97X-D3(BJ), in PySCF.", "cross_section": "The binary-encounter-Bethe (BEB) model of Kim and Rudd (Phys. Rev. A 50, 3954), a formula with no fitted constant, on the binding and kinetic energies of Hartree–Fock orbitals from PySCF 2.15.1. Those are in def2-TZVP. The level with the largest share (97%) of the orbital that ωB97X-D3(BJ)'s ion lacks is moved to ωB97M-V's vertical ionisation energy, as is any that lies above that, and the others keep Hartree–Fock's energies, which are often too deep. The rates depend strongly on those levels, so they're rougher than the peak. It's the total over all the ions that a collision gives, but leaves out excitation followed by autoionisation. Orbitals of like energies are listed together. Atoms beyond Ne have that basis uncontracted, and SBKJC core potentials, after Huo and Kim (Chem. Phys. Lett. 319, 576). Ionisation from those cores is left out.", "on_G₀W₀'s_levels": "The same sum, on ωB97X-D3(BJ)'s orbitals in that basis, with their binding energies from PySCF's G₀W₀ (density-fitted, by analytic continuation), and with no level moved. Each estimates a band of the photoelectron spectrum, without spin–orbit coupling, though beyond about 20 eV a real band often breaks up into satellites. Levels that DFT puts deeper than 40 eV only keep DFT's energies, and are marked so. A level's make-up is Löwdin's, in the free atoms' orbitals.", "dipole_and_polarisability": "ωB97M-V without its VV10 term, in PySCF, with all electrons in x2c-TZVPPall and diffuse functions. The polarisability is the electronic part alone, from the dipole in small static fields."}, "checks_against_measurements": ["On 13 measured peak cross sections of main-group molecules (etchants, CO2 and halides of Si, Ga, Ge and Sn), BEB on Hartree–Fock's levels is off by a mean of 1.54 Å² (20.6%), and it misses the limits that were set beforehand (20% in values, 50% in their differences, and 85% of those with the right sign). Its mean signed error is -9.8%, and its largest is 3.71 Å². Its differences between related molecules are 38% off, and 10 of the 11 that are clearly not zero have the right sign. On those 13, BEB on G₀W₀'s levels is off by 22.7%, and misses the limits too. On 7 more (alcohols, oxides of nitrogen and C2H2), which are too few to judge, the two are off by 12.5% and 20.6%, or 16.1% and 19.5% with a rough value for SiMe4.", "The rates, and the cross sections away from the peak, aren't checked.", "On 240 measured photoelectron bands up to 20 eV, of 50 small closed-shell molecules with no metal (matched in order), G₀W₀ is off by a mean of 0.24 eV (1.6%) and at most 1.0 eV, which passes the limit of 3% that was set beforehand. On 58 measured first bands of closed shells, many with heavy atoms, G₀W₀ is off by a mean of 0.15 eV (1.3%) and at most 0.5 eV, which passes the limit of 3% that was set beforehand. Radicals' aren't checked.", "On 16 measured polarisabilities (of hydrides, halides, three metallocenes and OsO4), ωB97M-V is off by a mean of 0.31 Å³ (3.6%), which passes the limit of 6% that was set beforehand, as do its trends. It had no case like this one, so this counts as unchecked."], "vertical_ionisation_energy_eV": {"ωB97M-V": 8.85, "PBE0-D3(BJ)": 8.64, "r²SCAN-D4": 8.5, "B2GP-PLYP-D3(BJ)": 8.83}, "Hartree–Fock_orbitals_[binding_eV,kinetic_eV,electrons]": [[10.1, 24.3, 2], [10.3, 44.3, 2, "moved to the ionisation energy"], [11.8, 25.3, 2], [12.6, 24.5, 2], [12.6, 30.5, 2], [13.0, 26.5, 2], [13.4, 33.2, 4], [13.8, 26.6, 2], [14.0, 30.8, 2], [14.6, 27.2, 4], [14.8, 26.3, 2], [15.0, 29.3, 2], [15.2, 24.9, 2], [15.6, 28.2, 2], [16.4, 27.3, 4], [17.0, 28.7, 2], [17.5, 27.3, 2], [18.4, 26.3, 2], [19.6, 30.0, 2], [22.5, 33.3, 2], [23.0, 31.4, 2], [25.7, 34.9, 4], [27.7, 37.3, 2], [29.3, 15.0, 2], [29.3, 36.2, 2], [30.6, 15.6, 2], [34.1, 41.8, 2], [306.0, 435.9, 12], [423.7, 601.8, 2]], "BEB_cross_section_Å²": {"10 eV": 0.165, "12 eV": 0.773, "15 eV": 2.83, "20 eV": 8.66, "30 eV": 17.4, "50 eV": 24.8, "70 eV": 26.4, "100 eV": 25.7, "200 eV": 20.3, "500 eV": 11.8, "1000 eV": 7.13}, "its_peak": {"eV": 74, "Å²": 26.5}, "BEB_rate_coefficient_for_Maxwellian_electrons_m³_per_s": {"kT = 2 eV": {"value": 5.2e-16, "with_the_methods'_highest_and_lowest_ionisation_energies": [5.2e-16, 5.7e-16]}, "kT = 3 eV": {"value": 4.4e-15, "with_the_methods'_highest_and_lowest_ionisation_energies": [4.4e-15, 4.6e-15]}, "kT = 5 eV": {"value": 3.1e-14, "with_the_methods'_highest_and_lowest_ionisation_energies": [3.1e-14, 3.2e-14]}, "kT = 10 eV": {"value": 1.7e-13, "with_the_methods'_highest_and_lowest_ionisation_energies": [1.7e-13, 1.7e-13]}}, "on_G₀W₀'s_levels": {"G₀W₀_levels_[binding_eV,kinetic_eV,electrons,make-up]": [[9.2, 45.2, 2, "58% N 2p"], [9.6, 25.5, 2, "37% Cl 3p, 33% P 3p"], [11.0, 25.6, 2, "98% Cl 3p"], [11.6, 24.7, 2, "93% Cl 3p"], [11.8, 31.4, 2, "39% Cl 3p, 29% C 2p"], [12.0, 26.4, 2, "57% Cl 3p, 20% C 2p"], [12.5, 33.4, 4, "62% C 2p, 29% H 1s"], [12.8, 27.9, 2, "40% Cl 3p, 25% C 2p"], [13.1, 31.6, 2, "60% C 2p, 30% H 1s"], [13.5, 26.6, 2, "36% C 2p, 23% Cl 3p"], [14.0, 28.5, 6, "51% C 2p, 32% H 1s"], [14.2, 24.8, 2, "39% Cl 3p, 29% C 2p"], [14.5, 28.7, 2, "68% C 2p, 25% H 1s"], [15.2, 27.9, 4, "57% C 2p, 24% H 1s"], [15.4, 28.5, 2, "45% C 2p, 21% N 2p"], [16.1, 28.3, 2, "48% C 2p"], [16.9, 27.4, 2, "53% C 2p"], [17.8, 30.7, 2, "31% C 2p"], [20.1, 35.1, 2, "26% C 2s, 23% H 1s"], [20.4, 30.1, 2, "22% N 2p"], [22.7, 35.8, 4, "48% C 2s, 33% H 1s"], [24.0, 37.8, 2, "38% C 2s, 20% H 1s"], [24.6, 15.1, 2, "88% Cl 3s"], [25.4, 37.1, 2, "60% C 2s, 20% H 1s"], [25.8, 16.4, 2, "63% Cl 3s"], [28.8, 41.2, 2, "40% N 2s, 23% C 2s"], [280.0, 435.5, 12, "99% C 1s", "DFT's"], [392.6, 601.3, 2, "100% N 1s", "DFT's"]], "BEB_cross_section_Å²": {"10 eV": 0.174, "12 eV": 0.955, "15 eV": 4.04, "20 eV": 10.9, "30 eV": 20.8, "50 eV": 28.6, "70 eV": 30.0, "100 eV": 28.9, "200 eV": 22.5, "500 eV": 13.0, "1000 eV": 7.81}, "its_peak": {"eV": 71, "Å²": 30.0}, "BEB_rate_coefficient_for_Maxwellian_electrons_m³_per_s": {"kT = 2 eV": 6.7e-16, "kT = 3 eV": 5.7e-15, "kT = 5 eV": 3.9e-14, "kT = 10 eV": 2.1e-13}, "agreement": "Its first level, at 9.17 eV, is 4% above ωB97M-V's vertical ionisation energy. Its peak is 13% above that on Hartree–Fock's levels, and its rate at kT = 3 eV is 29% above theirs."}, "in_ωB97M-V": {"dipole_moment_D": 3.58, "mean_polarisability_Å³": 20.2}, "atoms_in_ωB97X-D3(BJ)_Å": "P 0.000 0.000 0.000; Cl 0.792 -1.433 1.283; Cl 1.191 -0.467 -1.640; C -2.143 -2.062 -2.333; C -1.620 -2.033 -0.896; C -2.476 -2.858 0.066; N -1.451 -0.652 -0.414; C -2.649 0.213 -0.294; C -2.572 1.417 -1.234; C -2.905 0.622 1.158; H -1.479 -1.486 -2.995; H -3.160 -1.645 -2.407; H -2.184 -3.100 -2.699; H -0.611 -2.469 -0.900; H -2.522 -3.905 -0.271; H -2.045 -2.838 1.078; H -3.510 -2.482 0.119; H -3.492 -0.413 -0.619; H -3.506 1.999 -1.196; H -1.745 2.086 -0.948; H -2.405 1.090 -2.271; H -3.845 1.190 1.241; H -2.972 -0.265 1.806; H -2.090 1.261 1.535", "run_times": ["ωB97X-D3(BJ) relaxations of a neutral species, with its vibrations, and its single points in four functionals and with spin–orbit coupling, and its ions at that structure, its Hartree–Fock orbitals and its dipole in small fields, in PySCF (24 atoms): 1,134 s on 16 vCPUs (AMD EPYC).", "ωB97X-D3(BJ) single points of a neutral and its cation, with the neutral's Hartree–Fock orbitals and G0W0 levels, in PySCF (24 atoms): 316 s on 16 vCPUs (AMD EPYC)."]}